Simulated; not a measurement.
{"material": "amorphous SiO₂/largely crystalline HfO₂ with an oxide layer of 75% Ce and 25% Gd", "family": "dipole layers between amorphous silica and largely crystalline hafnia", "design": {"dopant": "Ce", "codopant": "Gd", "share": 25}, "added_cations_1e14_per_cm2": {"Ce": 5.44, "Gd": 1.81}, "method": "Learned potentials made this structure. NEP89 quenched the two films, and PET-MAD relaxed them, and then, with every mass set to 25 u, melted the middle of the stack at 5000 K, held it at 3200 K for 4.5 ps, cooled it to 1400 K in 9 ps and then to 100 K, and relaxed it. r²SCAN in VASP at 420 eV (PAW, Γ point, dipole correction) then relaxed it for up to 12 steps, towards 0.12 eV/Å. Atoms tagged 0 stayed where the potentials put them, and those tagged 2 moved as one body. A threshold shift is the vacuum step of a blank, which is the same stack with a layer of HfO₂, less this stack's. The learned potential is poor for open 4f shells, so it melted Y in place of Gd, and only the DFT relaxation tells the two apart. There Gd is trivalent, with its 4f electrons held in the core, so their levels are left out of the gap. Our DFT code has no PAW file of Eu, Gd or Yb with 4f in the core, so VASP calculated these cells. The undoped ones are our DFT code's.", "check_against_measurements": "This method missed its check: for six elements, differences between mean shifts were 0.32 V off, where 0.25 was allowed and predicting no change gives 0.44. That supports a large change's direction, and not its size. The other quantities are unchecked. No measured shift was compared for Ce. Measured with Gd alone, in other stacks: about −0.35 V from a cap of unknown dose, though +0.11 V without the gate's silicon overlayer (Caraveo-Frescas et al., Applied Physics Letters, 2012).", "limits": "There is no silicon channel, gate metal or fixed charge, and the layer was put at the interface by hand. The potentials have no explicit long-range electrostatics. PET-MAD's energies favour large dipoles more than r²SCAN's do, so it probably exaggerates differences between layers. The slab's free faces can set its gap. The melt's height is fixed by an assumed volume for each oxide, which the added thickness mostly repeats.", "note": "This is one small glass. Its step scatters from glass to glass by 0.6 to 1.2 V, depending on the layer, so only the mean of many is a prediction. A state's shares are of its weight inside VASP's PAW spheres, and another division would give other shares.", "zero_of_the_shifts": "The blank only adds HfO₂ to HfO₂, which should shift nothing, yet its vacuum step lies 0.26 ± 0.05 V from that of the stack with no layer, for an unknown cause. So the zero of these shifts is unsure by about that much, and those from the blank were mostly more negative than the measured ones.", "threshold_shift_of_all_cells_V": {"mean": -0.508, "standard_error": 0.065, "cells": 121, "mean_from_the_stack_with_no_layer": -0.233}, "r2SCAN": {"vacuum_step_hafnia_less_silica_eV": -0.644, "slab_gap_eV": 0.725, "highest_filled_state_shares": {"O": 0.9, "Si": 0.0, "Hf": 0.1, "Ce": 0.0, "Gd": 0.0}, "lowest_empty_state_shares": {"O": 0.01, "Si": 0.0, "Hf": 0.0, "Ce": 0.98, "Gd": 0.0}, "threshold_shift_V": -1.031, "largest_force_left_eV_per_angstrom": 0.185, "dopants": {"Ce": {"effective_coordination_number": 5.31, "oxygen_bond_angstrom": 2.271, "share_of_its_oxygens_on_Si": 0.32, "share_of_its_oxygens_on_Hf": 0.77}, "Gd": {"effective_coordination_number": 5.07, "oxygen_bond_angstrom": 2.287, "share_of_its_oxygens_on_Si": 0.56, "share_of_its_oxygens_on_Hf": 0.56}}, "Si_O_Si_bridges": 42, "oxygens_on_one_Si": 12, "O_O_bonds": 0}, "structure_from_the_learned_potentials": {"cell_angstrom": [10.5, 10.5, 30.0], "elements": "O O O Si O O O Si Si Si O O O O Si O O O O O O O O O O Si Si O O O Si Si O Si O O Si O O O Si Si Si O Si O O Si O O O O O O O O Si O Si O O Si Si O Si O Si Si O Si O O O Hf O O Hf O O Hf O O O Hf O O Hf Hf Hf O O Hf Hf O O O Hf Hf O O O O O O O Hf O Hf Hf Hf O O O O O O O Hf O O Hf O O Hf O Hf O O O Hf Hf O Hf O O O O O O O O Hf Hf O O O O Ce Gd O O O O Ce O Ce O Gd O Ce O O Ce O O Ce O", "tags": "10011101101011011000001010011010111000100000101001110010001011000011011122122111111212222111221121222212211112121222111122112111111121211222212111111111111111111111111", "positions_angstrom": [[9.764, 3.576, 13.237], [8.244, 7.063, 5.491], [1.873, 1.411, 7.31], [1.981, 3.783, 11.746], [9.513, 7.99, 14.395], [2.745, 6.237, 10.312], [1.326, 9.439, 7.579], [7.334, 6.096, 11.287], [10.125, 2.79, 9.949], [7.905, 9.722, 8.786], [7.419, 2.362, 12.544], [9.821, 8.393, 6.769], [6.419, 7.406, 11.33], [1.967, 2.946, 13.117], [4.308, 3.884, 6.699], [3.506, 6.527, 15.71], [6.618, 4.88, 12.162], [9.495, 9.501, 9.116], [7.973, 9.884, 5.575], [5.726, 4.216, 5.976], [7.394, 2.097, 5.843], [3.8, 10.243, 7.804], [0.787, 9.898, 20.393], [7.485, 3.846, 7.892], [7.365, 5.792, 9.691], [7.238, 3.66, 6.279], [0.405, 1.994, 7.059], [1.045, 3.237, 10.545], [8.801, 6.305, 11.895], [1.698, 5.361, 8.046], [6.14, 8.981, 11.28], [2.68, 9.256, 8.427], [3.404, 3.822, 10.941], [3.042, 9.437, 11.44], [9.495, 1.835, 11.114], [7.784, 0.582, 7.905], [1.443, 4.853, 6.515], [3.001, 4.612, 6.005], [9.398, 1.175, 13.851], [8.394, 4.509, 5.501], [8.338, 4.94, 8.75], [3.43, 1.327, 7.699], [1.965, 6.646, 8.985], [0.536, 7.417, 9.042], [5.988, 8.67, 14.121], [4.382, 4.26, 8.303], [9.276, 4.151, 9.797], [0.031, 8.687, 8.172], [7.431, 8.528, 7.747], [2.323, 9.669, 9.976], [2.921, 0.133, 12.482], [6.434, 9.531, 12.797], [0.649, 3.451, 6.422], [0.347, 5.81, 5.712], [7.045, 9.729, 10.15], [4.195, 2.248, 6.612], [9.213, 5.822, 6.027], [9.158, 5.789, 7.654], [6.16, 3.296, 12.036], [9.852, 1.128, 6.179], [6.39, 8.346, 18.31], [3.346, 8.149, 15.405], [8.248, 0.815, 6.351], [3.086, 7.684, 8.366], [8.273, 8.459, 6.332], [10.147, 2.132, 8.454], [2.763, 6.475, 11.918], [4.326, 3.335, 9.695], [3.798, 1.894, 9.172], [9.048, 2.229, 12.636], [4.005, 6.026, 12.82], [4.582, 9.169, 10.975], [9.202, 1.082, 22.234], [5.279, 9.918, 22.934], [8.421, 10.319, 19.81], [4.005, 2.776, 24.132], [5.478, 6.239, 22.622], [6.654, 9.406, 15.432], [9.396, 8.1, 21.717], [3.129, 4.974, 20.122], [3.959, 5.008, 18.128], [4.363, 8.655, 14.195], [5.76, 3.097, 10.464], [2.898, 7.801, 23.878], [10.103, 1.273, 18.384], [1.11, 4.452, 22.439], [5.372, 2.706, 22.592], [7.832, 1.039, 23.77], [0.441, 6.448, 22.422], [6.526, 7.157, 14.191], [1.533, 3.043, 16.882], [8.043, 1.76, 18.893], [2.658, 4.454, 23.741], [3.459, 9.756, 24.327], [8.939, 3.853, 22.011], [7.24, 6.85, 21.48], [0.04, 2.65, 22.699], [10.144, 9.726, 18.635], [6.078, 8.187, 23.423], [6.927, 6.026, 24.119], [3.864, 4.359, 22.096], [6.393, 4.424, 22.215], [9.158, 2.92, 16.095], [8.792, 9.56, 23.732], [1.204, 8.396, 22.969], [2.353, 4.928, 16.542], [9.082, 3.652, 18.825], [5.523, 9.99, 17.24], [7.903, 4.62, 20.449], [8.053, 7.66, 23.293], [6.323, 5.927, 16.574], [9.201, 2.709, 24.251], [6.815, 3.741, 15.156], [1.527, 2.784, 24.304], [1.629, 6.21, 24.183], [1.182, 0.793, 22.763], [7.214, 5.582, 18.832], [0.009, 6.545, 18.966], [6.995, 2.807, 20.225], [9.476, 5.99, 17.34], [10.29, 9.889, 22.17], [3.932, 7.829, 22.22], [1.121, 8.208, 18.581], [0.388, 2.832, 15.001], [6.216, 0.096, 24.509], [7.407, 8.554, 20.132], [3.957, 8.958, 16.664], [3.815, 3.81, 15.719], [3.846, 7.676, 19.005], [5.426, 6.427, 18.388], [0.656, 2.972, 18.857], [9.015, 8.031, 18.809], [7.964, 4.352, 23.617], [1.386, 5.071, 18.51], [6.495, 0.977, 22.205], [4.971, 5.798, 20.363], [7.368, 0.534, 17.37], [6.726, 2.791, 24.1], [9.357, 6.085, 23.629], [3.882, 0.979, 22.256], [4.083, 6.067, 24.141], [7.964, 4.57, 16.915], [2.758, 1.175, 23.902], [0.511, 2.605, 20.705], [8.591, 5.645, 15.123], [1.833, 6.535, 20.755], [0.934, 4.852, 15.107], [4.383, 2.598, 17.758], [0.287, 9.842, 14.714], [1.553, 5.351, 12.242], [2.368, 8.049, 12.085], [1.842, 8.471, 15.045], [2.882, 3.069, 19.428], [7.256, 1.741, 15.451], [5.07, 1.176, 15.885], [8.365, 7.719, 16.183], [6.75, 2.937, 17.564], [3.453, 1.583, 13.998], [1.486, 1.158, 15.019], [2.724, 8.668, 20.214], [5.854, 9.303, 20.973], [4.609, 0.691, 18.534], [5.272, 5.275, 14.471], [9.79, 9.459, 16.614], [9.741, 5.76, 20.597], [9.976, 5.942, 13.618], [5.022, 3.031, 13.144]]}, "structure_after_r2SCAN": {"cell_angstrom": [10.5, 10.5, 30.0], "elements": "O O O Si O O O Si Si Si O O O O Si O O O O O O O O O O Si Si O O O Si Si O Si O O Si O O O Si Si Si O Si O O Si O O O O O O O O Si O Si O O Si Si O Si O Si Si O Si O O O Hf O O Hf O O Hf O O O Hf O O Hf Hf Hf O O Hf Hf O O O Hf Hf O O O O O O O Hf O Hf Hf Hf O O O O O O O Hf O O Hf O O Hf O Hf O O O Hf Hf O Hf O O O O O O O O Hf Hf O O O O Ce Gd O O O O Ce O Ce O Gd O Ce O O Ce O O Ce O", "tags": "10011101101011011000001010011010111000100000101001110010001011000011011122122111111212222111221121222212211112121222111122112111111121211222212111111111111111111111111", "positions_angstrom": [[9.836, 3.751, 13.036], [8.244, 7.063, 5.491], [1.873, 1.411, 7.31], [2.007, 3.825, 11.669], [9.648, 8.161, 14.12], [2.805, 6.246, 10.273], [1.326, 9.439, 7.579], [7.25, 6.229, 11.18], [10.159, 2.824, 9.91], [7.905, 9.722, 8.786], [7.498, 2.5, 12.421], [9.821, 8.393, 6.769], [6.264, 7.499, 11.221], [1.972, 2.998, 13.047], [4.308, 3.884, 6.699], [3.658, 6.76, 15.578], [6.585, 4.984, 12.06], [9.495, 9.501, 9.116], [7.973, 9.884, 5.575], [5.726, 4.216, 5.976], [7.394, 2.097, 5.843], [3.8, 10.243, 7.804], [0.867, 10.234, 19.985], [7.485, 3.846, 7.892], [7.318, 5.829, 9.613], [7.238, 3.66, 6.279], [0.405, 1.994, 7.059], [1.095, 3.302, 10.445], [8.718, 6.523, 11.742], [1.698, 5.361, 8.046], [6.046, 9.09, 11.219], [2.68, 9.256, 8.427], [3.452, 3.84, 10.92], [2.887, 9.487, 11.455], [9.585, 1.845, 11.072], [7.784, 0.582, 7.905], [1.443, 4.853, 6.515], [3.001, 4.612, 6.005], [9.484, 1.385, 13.778], [8.394, 4.509, 5.501], [8.338, 4.94, 8.75], [3.43, 1.327, 7.699], [1.965, 6.646, 8.985], [0.536, 7.417, 9.042], [6.016, 8.926, 14.032], [4.382, 4.26, 8.303], [9.267, 4.169, 9.815], [0.031, 8.687, 8.172], [7.431, 8.528, 7.747], [2.26, 9.693, 9.957], [2.5, 0.095, 12.548], [6.468, 9.71, 12.671], [0.649, 3.451, 6.422], [0.347, 5.81, 5.712], [6.962, 9.784, 10.082], [4.195, 2.248, 6.612], [9.213, 5.822, 6.027], [9.158, 5.789, 7.654], [6.201, 3.371, 11.942], [9.852, 1.128, 6.179], [6.378, 8.595, 18.047], [3.406, 8.368, 15.329], [8.248, 0.815, 6.351], [3.086, 7.684, 8.366], [8.273, 8.459, 6.332], [10.147, 2.132, 8.454], [2.77, 6.511, 11.862], [4.354, 3.334, 9.668], [3.798, 1.894, 9.172], [9.113, 2.377, 12.536], [4.018, 6.143, 12.762], [4.471, 9.37, 11.083], [9.223, 1.512, 21.819], [5.3, 10.349, 22.52], [8.601, 10.629, 19.553], [4.026, 3.206, 23.717], [5.499, 6.67, 22.207], [6.707, 9.71, 15.296], [9.371, 8.544, 21.283], [3.222, 5.48, 19.717], [4.107, 5.187, 17.782], [4.385, 8.98, 14.12], [5.813, 3.124, 10.38], [2.919, 8.232, 23.464], [10.095, 1.647, 18.067], [1.131, 4.882, 22.024], [5.393, 3.136, 22.177], [7.853, 1.47, 23.355], [0.462, 6.879, 22.007], [6.554, 7.426, 14.098], [1.662, 3.295, 16.694], [8.062, 2.098, 18.771], [2.679, 4.885, 23.326], [3.48, 10.187, 23.912], [8.949, 4.275, 21.578], [7.302, 7.189, 21.091], [0.061, 3.081, 22.284], [10.186, 10.122, 18.217], [6.098, 8.618, 23.009], [6.948, 6.457, 23.704], [3.885, 4.79, 21.681], [6.414, 4.855, 21.8], [9.294, 3.229, 15.893], [8.813, 9.991, 23.317], [1.225, 8.827, 22.554], [2.454, 5.176, 16.27], [9.077, 3.99, 18.581], [5.541, 10.289, 17.103], [7.818, 5.093, 20.124], [8.074, 8.091, 22.878], [6.338, 6.042, 16.277], [9.222, 3.14, 23.836], [6.931, 3.884, 14.911], [1.548, 3.215, 23.889], [1.65, 6.641, 23.768], [1.203, 1.224, 22.348], [7.348, 5.968, 18.409], [0.091, 6.931, 18.6], [6.883, 3.246, 19.887], [9.611, 6.265, 17.001], [10.31, 10.32, 21.755], [3.953, 8.26, 21.805], [1.169, 8.622, 18.138], [0.518, 3.013, 14.848], [6.237, 0.527, 24.095], [7.558, 8.868, 19.794], [3.986, 9.167, 16.613], [3.873, 4.009, 15.441], [3.655, 7.516, 18.72], [5.495, 6.713, 18.018], [0.582, 3.374, 18.514], [9.073, 8.405, 18.327], [7.985, 4.783, 23.202], [1.478, 5.441, 18.172], [6.516, 1.408, 21.79], [5.179, 6.109, 19.978], [7.368, 0.77, 17.326], [6.747, 3.222, 23.685], [9.378, 6.516, 23.214], [3.903, 1.41, 21.841], [4.104, 6.498, 23.726], [8.073, 4.837, 16.652], [2.778, 1.606, 23.488], [0.59, 2.957, 20.324], [8.574, 5.886, 14.872], [1.784, 6.994, 20.361], [1.02, 5.042, 14.885], [4.41, 2.885, 17.644], [0.508, 10.022, 14.218], [1.567, 5.382, 12.146], [2.266, 8.052, 12.033], [1.892, 8.6, 14.978], [3.024, 3.493, 19.191], [7.393, 1.925, 15.352], [5.126, 1.393, 15.77], [8.495, 8.042, 15.899], [6.902, 3.171, 17.302], [3.535, 1.635, 13.94], [1.574, 1.315, 14.994], [2.746, 9.03, 19.724], [6.03, 9.674, 20.598], [4.493, 0.892, 18.37], [5.39, 5.415, 14.342], [9.811, 9.84, 16.189], [9.737, 6.211, 20.188], [9.989, 6.075, 13.391], [5.071, 3.027, 13.018]]}, "run_times": ["melt and quench of 2 cells with the learned potential PET-MAD, 64 runs (167 atoms): 2,707 to 6,148 s each on 4 vCPUs (AMD EPYC, Intel Xeon).", "r²SCAN relaxation in VASP, 127 runs (167 atoms): 1,610 to 22,745 s each on 16 vCPUs (AMD EPYC, Intel Xeon).", "HSE06 single point in VASP, 4 runs (167 atoms): 1,684 to 2,945 s each on 16 vCPUs (AMD EPYC, Intel Xeon).", "r²SCAN relaxation in VASP, with no result as it passed its time limit: 24,004 s on 16 vCPUs (Intel Xeon)."]}